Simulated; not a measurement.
{"formula": "CrMnIr4Ga2", "space_group": "P4/mmm", "property": "relaxed structure and formation energy", "method": {"name": "r²SCAN", "program": "our DFT code", "known_error": "On magnetic metals in our tests, it missed measured formation enthalpies by 0.08 eV per atom and volumes by 2% on average. Its competing phases and elements may have used any of our builds. Put on one zero, their energies agreed within 0.13 meV per atom in nine of ten, but about one magnetic run in fifty ended in another state."}, "notes": ["A learned potential took the relaxation's first steps, and DFT finished it. No distortion of lower symmetry was looked for, except any that an order of spins or orbitals brings, so the crystal may be unstable against one.", "The values with spin–orbit coupling rest on a further run, with no atom moved and the spins started along c. All the others leave it out. In our tests on six compounds, our DFT code and VASP differed by 0.01 eV per atom on average in the coupling's effect on the formation energy.", "The hull is built from a list of measured and predicted phases of these elements, in the same method. Most of those were relaxed by a learned potential and then loosely by DFT, which in a few left the potential's cell as it was.", "In our tests the cohesive energies of 22 transition metals missed by 0.4 eV per atom on average, and a compound carries its elements' errors in proportion.", "The states at the Fermi level are averaged over about 0.1 eV.", "A label such as Ga1 counts that element's sites, in the structure's order.", "Our list of phases has no other structure of this formula, so none was compared.", "r²SCAN puts the magnetic metals Cr, Fe and Co too low in energy beside many of their compounds, so one that has been made can seem unstable, most of all where that element is among its competing phases. In our tests, the formation energies of CoSb, Co₂P, Zr₂Co, HfCo₂, FeGe, FeSi and Cr₃Si lay about 0.1 to 0.2 eV per atom above measured ones, but those of Pt's alloys with Cr or Fe (CrPt₃, FePt, FePt₃ and Fe₃Pt) lay about as far below.", "r²SCAN can give a metal moments that are too large, or that the real one lacks, and can choose the wrong order."], "caution": "Some of these results are doubtful; see the notes after them.", "structure": {"cell": {"a": 4.266, "c": 6.074}, "sites": [["Cr", "1a", 0, 0, 0], ["Mn", "1d", 0.5, 0.5, 0.5], ["Ir", "4i", 0, 0.5, 0.2458], ["Ga", "1b", 0, 0, 0.5], ["Ga", "1c", 0.5, 0.5, 0]], "relaxed_in": "r²SCAN", "before_relaxation": {"source": "a calculated one from the Open Quantum Materials Database", "space_group": "P4/mmm", "cell": {"a": 4.293, "c": 6.105}, "sites": [["Cr", "1a", 0, 0, 0], ["Mn", "1d", 0.5, 0.5, 0.5], ["Ir", "4i", 0, 0.5, 0.2472], ["Ga", "1b", 0, 0, 0.5], ["Ga", "1c", 0.5, 0.5, 0]]}}, "values": {"formation_energy_eV_per_atom": -0.443, "energy_above_hull_meV_per_atom": 0, "cohesive_energy_eV_per_atom": 5.55, "band_gap_eV": 0.0, "states_at_fermi_level_per_eV_per_atom": 0.4, "unenhanced_sommerfeld_coefficient_mJ_per_K2_per_mol_of_atoms": 0.94, "density_g_per_cm3": 15.25, "volume_Å3_per_atom": 13.82, "magnetic_order": "ferrimagnetic", "kind_of_order_is_decided_in_this_method": true, "net_moment_μB_per_formula_unit": 6.01, "formation_energy_with_spin_orbit_eV_per_atom": -0.42, "band_gap_with_spin_orbit_eV": 0.0, "states_at_fermi_level_with_spin_orbit_per_eV_per_atom": 0.38, "dimensions_of_bonding": 3, "is_polar": false, "nearest_neighbours_Å": {"Cr–Ir": 2.6, "Ir–Ga": 2.6, "Mn–Ir": 2.63}, "neighbours": {"Cr": "8 Ir at 2.60 Å and 6 Ga (4 at 3.02 and 2 at 3.04 Å)", "Mn": "8 Ir at 2.63 Å and 6 Ga (4 at 3.02 and 2 at 3.04 Å)", "Ir": "2 Cr at 2.60 Å, 4 Ga (2 at 2.60 and 2 at 2.63 Å), 2 Mn at 2.63 Å and 6 Ir (1 at 2.99, 4 at 3.02 and 1 at 3.09 Å)", "Ga1": "8 Ir at 2.63 Å, 4 Mn at 3.02 Å and 2 Cr at 3.04 Å", "Ga2": "8 Ir at 2.60 Å, 4 Cr at 3.02 Å and 2 Mn at 3.04 Å"}, "lowest_mixture_of_other_formulas": [{"formula": "MnIr4Ga3", "space_group": "I4/mmm", "share_of_atoms": 0.5, "formation_energy_eV_per_atom": -0.489, "structure_is_by_analogy": true}, {"formula": "CrIr", "space_group": "Pmma", "share_of_atoms": 0.25, "formation_energy_eV_per_atom": -0.249, "structure_is_by_analogy": true}, {"formula": "Ir2MnGa", "space_group": "Fm-3m", "share_of_atoms": 0.25, "formation_energy_eV_per_atom": -0.503, "structure_is_from": "the Materials Project"}], "energy_above_that_mixture_meV_per_atom": -10}, "notes_on_the_results": {"notes": ["The formation energy is relative to antiferromagnetic bcc Cr, antiferromagnetic δ-Mn (lower in r²SCAN than its usual form), fcc Ir and α-Ga.", "In its magnetic order, a distortion shifts atoms by up to 0.01 Å, which is averaged out in the structure that is given."]}, "run_times": {"relaxation_and_ground_state": ["The learned potential PET-OMat, first guess at the structure, which DFT may not use (8 atoms): 10 s on 4 vCPUs (AMD EPYC).", "Our DFT code, r²SCAN single point, 10 runs (spin-polarised): from 11 s (8 atoms, 96 k-points) to 39 s (16 atoms, 196 k-points, light settings) on 4 vCPUs (AMD EPYC), summing to 3.4 min.", "Our DFT code, r²SCAN single point, 10 runs (spin-polarised): from 11 s (16 atoms, 200 k-points, light settings) to 72 s (32 atoms, 192 k-points) on 16 vCPUs (AMD EPYC), summing to 4.5 min.", "Our DFT code, r²SCAN relaxation, 4 runs (spin-polarised): from 13 s (8 atoms, 360 k-points, 5 steps) to 56 s (32 atoms, 90 k-points, 4 steps) on 16 vCPUs (AMD EPYC), summing to 2.5 min.", "Our DFT code, r²SCAN single point with band energies (32 atoms, 192 k-points, bands at 106 k-points, spin-polarised): 2.0 min on 16 vCPUs (AMD EPYC).", "Our DFT code, r²SCAN single point with density of states (32 atoms, 48 k-points, 384-point k-mesh for the density of states, spin-polarised): 61 s on 16 vCPUs (AMD EPYC).", "Our DFT code, r²SCAN+SOC single point with density of states (32 atoms, 48 k-points, 384-point k-mesh for the density of states): 3.8 min on 16 vCPUs (AMD EPYC).", "Together these used 3.9 vCPU-hours."]}}